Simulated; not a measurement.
{"formula": "CsFeBP2O8(OH)", "space_group": "P2_1/c", "property": "Bader charges", "method": {"name": "r²SCAN+U (U = 2.5 eV on Fe), with Bader's analysis of the density", "program": "our DFT code", "known_error": "In our tests on over 100 crystals, our DFT code's and VASP's mean charges of an element differed by 0.01 e in the median, and by about 0.3 e at most, in perchlorates, where our DFT code's match a calculation with all the electrons."}, "notes": ["Sites are numbered by element in the order of the structure's list, and are given only where an element's atoms differ by 0.05 e or more.", "A Bader charge is not an oxidation state: in a salt it's usually smaller, and in an alloy it also counts how the atoms share the space.", "Our own script averages the atoms' charges, and gives any maximum of the density on a bond between two like atoms of a non-metal or metalloid to those atoms.", "The remaining notes are on the crystal's structure and ground state.", "In our tests on oxides, the gap in r²SCAN with a U missed measured ones by 0.5 eV on average, and was about as often too wide as too narrow.", "r²SCAN+U can choose the wrong magnetic order, or give one to a crystal that really has none."], "structure": {"cell": {"a": 9.436, "b": 8.641, "c": 9.825, "beta": 103.13}, "sites": [["Cs", "4e", 0.1938, 0.1108, 0.0559], ["Fe", "4e", 0.204, 0.6562, 0.9307], ["H", "4e", 0.4043, 0.0646, 0.511], ["B", "4e", 0.3409, 0.0433, 0.6974], ["P", "4e", 0.0746, 0.569, 0.203], ["P", "4e", 0.4185, 0.7321, 0.7174], ["O", "4e", 0.0717, 0.5099, 0.8105], ["O", "4e", 0.0843, 0.6641, 0.0748], ["O", "4e", 0.1012, 0.665, 0.3374], ["O", "4e", 0.1964, 0.0592, 0.7263], ["O", "4e", 0.3183, 0.0378, 0.543], ["O", "4e", 0.3445, 0.6317, 0.8077], ["O", "4e", 0.3543, 0.7154, 0.5621], ["O", "4e", 0.4177, 0.1849, 0.7528], ["O", "4e", 0.4211, 0.5945, 0.263]], "relaxed_in": "r²SCAN+U (U = 2.5 eV on Fe)", "starting_structure": "a measured one from the Crystallography Open Database"}, "values": {"mean_charges_e": {"Cs": 0.92, "Fe": 2.07, "H": 0.59, "B": 2.45, "P": 3.89, "O": -1.54}, "charges_of_unlike_sites_e": {"O1": -1.52, "O2": -1.52, "O3": -1.51, "O4": -1.61, "O5": -1.37, "O6": -1.53, "O7": -1.52, "O8": -1.61, "O9": -1.62}, "mean_basin_volumes_Å3": {"Cs": 35.3, "Fe": 7.5, "H": 3.2, "B": 1.1, "P": 2.8, "O": 15.5}}, "ground_state": {"method": "r²SCAN+U", "program": "our DFT code", "energy_above_hull_meV_per_atom": 0, "magnetic_order": "antiferromagnetic"}, "run_times": {"this_property": ["Our DFT code, r²SCAN+U single point with Bader charges (60 atoms, 60 k-points, spin-polarised): 3.5 min on 16 vCPUs (AMD EPYC)."]}}